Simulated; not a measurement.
{"formula": "Pr3Au3Sb4", "space_group": "I-43d", "property": "phonon spectrum", "method": {"name": "harmonic phonons by finite displacements in r²SCAN+rVV10", "program": "Our DFT code for the forces and phonopy 4.13 for the interpolation, with our own scripts for the force constants and sums", "known_error": "In our tests of r²SCAN on insulators without moments, the highest optical frequency at Γ, without any longitudinal shift, was typically 1.3% from the measured one (91 crystals) and the entropy at 298 K 1.2% (62), with nine in ten within about 6 and 4%, but one soft polar mode was 30% too low."}, "notes": ["The force constants are from frozen waves at 3 distinct wavevectors, on a superlattice that is at least 17 Å across.", "The LO–TO splitting is from Born charges and ε∞ found by perturbation theory in our DFT code with r²SCAN.", "The sums over the modes are given whether or not the crystal survives to each temperature, and leave out anharmonicity and thermal expansion.", "The sums also lack the part of the 4f electrons that are held in the core.", "An instability between the calculated wavevectors could be missed, as could a weak one to a uniform strain.", "The Debye temperature is that of a Debye spectrum with the same mean frequency, and can lie far from the usual one, which rests on the sound waves.", "The dispersion's lines are in the reciprocal axes of the conventional cell, and run from Γ up to the wave that doubles the primitive cell. A point with * is interpolated, which is least sure for the lowest branches, and can make a real mode imaginary. At ζ = 0 the longitudinal modes have their shift for that direction.", "Our tests of these vibrations against measurement had no crystal with a partly filled 4f shell in the core.", "The values leave out spin–orbit coupling.", "The remaining notes are on the crystal's structure and ground state.", "Pr is calculated as trivalent, with its 4f electrons held in the core, so their moment and levels are left out. Its PAW file is pslibrary's, regenerated with an added f projector that was set by agreement with VASP.", "Without spin–orbit coupling, a narrow gap in r²SCAN+rVV10 of a compound of Sb, Te, Hg or Tl can be too wide as well as too narrow.", "With spin–orbit coupling a gap in r²SCAN+rVV10 is usually too narrow, so it needn't be nearer the real one than the gap without.", "The ground state's values with spin–orbit coupling are our DFT code's without it, plus the changes that VASP finds in r²SCAN, since our DFT code can't add it with our PAW files that hold 4f electrons in the core."], "caution": "The crystal's structure or ground state is in some doubt; see the notes after the results.", "structure": {"cell": {"a": 10.079}, "sites": [["Pr", "12a", 0.375, 0, 0.25], ["Au", "12b", 0.875, 0, 0.25], ["Sb", "16c", 0.0852, 0.0852, 0.0852]], "relaxed_in": "r²SCAN+rVV10", "starting_structure": "a calculated one from the Materials Project"}, "values": {"has_imaginary_modes": false, "highest_frequency_cm-1": 161, "optical_frequencies_at_gamma_cm-1": [52, 52, 52, 54, 54, 54, 61, 61, 61, 63, 68, 68, 73, 73, 73, 84, 84, 96, 96, 96, 98, 104, 104, 104, 105, 105, 105, 112, 112, 112, 121, 121, 121, 121, 126, 126, 126, 126, 129, 129, 129, 137, 137, 137, 139, 139, 145, 145, 145, 146, 146, 146, 155, 155, 155, 159, 159], "frequencies_at_zone_boundary_cm-1": {"N": [41, 41, 43, 43, 51, 51, 54, 54, 60, 60, 63, 63, 69, 69, 70, 70, 71, 71, 87, 87, 94, 94, 96, 96, 98, 98, 103, 103, 107, 107, 109, 109, 113, 113, 115, 115, 120, 120, 126, 126, 129, 129, 135, 135, 137, 137, 137, 137, 142, 142, 143, 143, 146, 146, 151, 151, 158, 158, 160, 160], "H": [47, 47, 47, 47, 55, 55, 55, 55, 55, 55, 55, 55, 78, 78, 78, 78, 78, 78, 91, 91, 92, 92, 92, 92, 92, 92, 108, 108, 108, 108, 113, 113, 113, 113, 113, 113, 119, 119, 119, 119, 119, 119, 139, 139, 139, 139, 139, 139, 140, 140, 140, 140, 141, 141, 158, 158, 158, 158, 158, 158]}, "dispersion_cm-1": {"(ζ, 0, 0)": {"ζ = 0": [0, 0, 0, 52, 52, 53, 54, 54, 54, 61, 61, 62, 63, 68, 68, 73, 73, 73, 84, 84, 96, 96, 96, 98, 104, 104, 104, 105, 105, 105, 112, 112, 112, 121, 121, 121, 123, 126, 126, 126, 126, 129, 129, 136, 137, 137, 137, 139, 139, 145, 145, 145, 146, 146, 146, 155, 155, 157, 159, 159], "ζ = 1/2*": [32, 32, 50, 50, 52, 52, 53, 54, 57, 60, 62, 62, 62, 69, 72, 72, 72, 76, 85, 86, 95, 96, 96, 97, 98, 98, 103, 103, 105, 109, 110, 111, 111, 116, 116, 117, 120, 123, 124, 124, 128, 128, 134, 135, 135, 137, 140, 140, 141, 141, 143, 143, 144, 144, 150, 157, 157, 157, 157, 161], "ζ = 1": [47, 47, 47, 47, 55, 55, 55, 55, 55, 55, 55, 55, 78, 78, 78, 78, 78, 78, 91, 91, 92, 92, 92, 92, 92, 92, 108, 108, 108, 108, 113, 113, 113, 113, 113, 113, 119, 119, 119, 119, 119, 119, 139, 139, 139, 139, 139, 139, 140, 140, 140, 140, 141, 141, 158, 158, 158, 158, 158, 158]}, "(ζ, ζ, 0)": {"ζ = 0": [0, 0, 0, 52, 52, 53, 54, 54, 54, 61, 61, 62, 63, 68, 68, 73, 73, 73, 84, 84, 96, 96, 96, 98, 104, 104, 104, 105, 105, 105, 112, 112, 112, 121, 121, 121, 123, 126, 126, 126, 126, 129, 129, 136, 137, 137, 137, 139, 139, 145, 145, 145, 146, 146, 146, 155, 155, 157, 159, 159], "ζ = 1/4*": [23, 24, 43, 50, 51, 52, 53, 54, 54, 62, 62, 63, 63, 67, 69, 71, 73, 73, 85, 85, 95, 96, 98, 99, 100, 100, 102, 104, 104, 108, 109, 112, 113, 118, 118, 119, 120, 124, 126, 128, 129, 129, 132, 133, 136, 137, 138, 139, 142, 142, 142, 144, 145, 146, 147, 155, 157, 157, 159, 160], "ζ = 1/2": [41, 41, 43, 43, 51, 51, 54, 54, 60, 60, 63, 63, 69, 69, 70, 70, 71, 71, 87, 87, 94, 94, 96, 96, 98, 98, 103, 103, 107, 107, 109, 109, 113, 113, 115, 115, 120, 120, 126, 126, 129, 129, 135, 135, 137, 137, 137, 137, 142, 142, 143, 143, 146, 146, 151, 151, 158, 158, 160, 160]}, "(ζ, ζ, ζ)": {"ζ = 0": [0, 0, 0, 52, 52, 53, 54, 54, 54, 61, 61, 62, 63, 68, 68, 73, 73, 73, 84, 84, 96, 96, 96, 98, 104, 104, 104, 105, 105, 105, 112, 112, 112, 121, 121, 121, 123, 126, 126, 126, 126, 129, 129, 136, 137, 137, 137, 139, 139, 145, 145, 145, 146, 146, 146, 155, 155, 157, 159, 159], "ζ = 1/2*": [43, 43, 47, 47, 47, 47, 51, 51, 61, 61, 61, 61, 68, 68, 72, 72, 72, 72, 87, 87, 94, 94, 94, 94, 102, 102, 102, 102, 109, 109, 111, 111, 111, 111, 113, 113, 121, 121, 121, 121, 132, 132, 137, 137, 137, 137, 138, 138, 140, 140, 140, 140, 149, 149, 154, 154, 154, 154, 161, 161], "ζ = 1": [47, 47, 47, 47, 55, 55, 55, 55, 55, 55, 55, 55, 78, 78, 78, 78, 78, 78, 91, 91, 92, 92, 92, 92, 92, 92, 108, 108, 108, 108, 113, 113, 113, 113, 113, 113, 119, 119, 119, 119, 119, 119, 139, 139, 139, 139, 139, 139, 140, 140, 140, 140, 141, 141, 158, 158, 158, 158, 158, 158]}}, "density_of_states": {"bin_width_cm-1": 10, "percent_of_modes": [0, 0, 1, 1, 5, 8, 8, 7, 3, 10, 9, 10, 7, 11, 11, 8, 2]}, "mean_frequency_cm-1": 104, "mean_frequency_by_element_cm-1": {"Pr": 106, "Au": 85, "Sb": 118}, "debye_temperature_of_the_mean_frequency_K": 200, "widest_gap_cm-1": 6, "branch_groups": [{"branches": 18, "range_cm-1": [0, 78], "kinetic_energy_percent": {"Au": 63, "Pr": 19, "Sb": 18}}, {"branches": 42, "range_cm-1": [84, 161], "kinetic_energy_percent": {"Sb": 50, "Pr": 35, "Au": 16}}], "zero_point_energy_meV_per_atom": 19.4, "vibrational_free_energy_meV_per_atom": {"50 K": 18, "100 K": 11, "200 K": -17, "298 K": -58, "600 K": -226, "1000 K": -509}, "vibrational_entropy_J_per_K_mol_atoms": {"50 K": 7.3, "100 K": 19.1, "200 K": 34.6, "298 K": 44.2, "600 K": 61.4, "1000 K": 74.1}, "isochoric_heat_capacity_J_per_K_mol_atoms": {"50 K": 12.8, "100 K": 20.5, "200 K": 23.7, "298 K": 24.4, "600 K": 24.8, "1000 K": 24.9}, "isochoric_specific_heat_at_298_K_J_per_g_K": 0.162, "mean_on_site_force_constant_N_per_m": {"Pr": 101, "Au": 100, "Sb": 106}, "rms_displacement_along_one_axis_at_298_K_Å": {"Pr": 0.088, "Au": 0.094, "Sb": 0.082}, "rms_displacement_along_one_axis_at_0_K_Å": {"Pr": 0.036, "Au": 0.035, "Sb": 0.036}}, "ground_state": {"method": "r²SCAN+rVV10", "program": "our DFT code", "energy_above_hull_meV_per_atom": 0, "magnetic_order_without_4f_moments": "none"}, "notes_on_the_results": {"notes": ["The optical frequencies at Γ are without the shift of the longitudinal modes, which takes none above the highest.", "The zone's boundary is listed only where a wave doubles the cell. The softest mode there has 49% of its kinetic energy on Au, 29% on Pr and 22% on Sb, and moves the atoms mostly across the wavevector. Au moves furthest.", "The remaining notes are on the crystal's structure and ground state.", "The ground state's band edges weren't searched for again with spin–orbit coupling, so its gap with that may be too wide."]}, "run_times": {"this_property": ["Our DFT code, r²SCAN+rVV10 single point (20 atoms, 128 k-points): 46 s on 4 vCPUs (AMD EPYC).", "Our DFT code, r²SCAN+rVV10 single point, 24 runs: from 54 s (20 atoms, 128 k-points) to 4.1 min (40 atoms, 64 k-points) on 16 vCPUs (AMD EPYC), summing to 62 min.", "Our DFT code, r²SCAN DFPT permittivity and Born charges with their ground state (20 atoms, 4×4×4 k-mesh, 8×8×8 k-mesh for the field's response in a reduced basis): 7.4 min on 16 vCPUs (AMD EPYC).", "phonopy, phonon spectrum and thermal properties from given force constants (20 atoms): 3 s on 4 vCPUs (Intel Xeon).", "phonopy, phonon density of states from given force constants (20 atoms): 2 s on 4 vCPUs (Intel Xeon).", "phonopy, phonon dispersion from given force constants (20 atoms): 2 s on 4 vCPUs (Intel Xeon).", "Together these used 19 vCPU-hours."]}}